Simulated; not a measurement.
{"formula": "NdVO3", "space_group": "P-1", "property": "band gap and magnetic moments under pressure", "method": {"name": "r²SCAN+U (U = 1 eV on V), from cells of slightly less and more volume with the shape and atoms relaxed, at 0 K", "program": "our DFT code", "known_error": "In our tests of r²SCAN on nine mostly stiff crystals without moments, the gap's dE/d ln V was on average 1.0 eV from the measured one and its dE/dP 7 meV per GPa, though a soft crystal's error per GPa can be many times that, and those tests say nothing of a magnet's slopes; none of those tests used our PAW files with 4f in the core."}, "notes": ["With 4f held in the core, the band edges are those of the other electrons, and the real crystal may have a 4f level between them.", "The remaining notes are on the crystal's structure and ground state.", "Nd is calculated as trivalent, with its 4f electrons held in the core, so their moment and levels are left out. Its PAW file is pslibrary's, regenerated with an added f projector that was set by agreement with VASP.", "In our tests on oxides, the gap in r²SCAN with a U missed measured ones by 0.5 eV on average, and was about as often too wide as too narrow.", "r²SCAN+U can choose the wrong magnetic order, or give one to a crystal that really has none.", "With a U, an order of the d orbitals can distort a crystal far more than it really does."], "caution": "The crystal's structure or ground state is in some doubt; see the notes after the results.", "structure": {"cell": {"a": 5.445, "b": 5.587, "c": 7.827, "alpha": 89.75, "beta": 89.77, "gamma": 88.69}, "sites": [["Nd", "2i", 0.0072, 0.5504, 0.2501], ["Nd", "2i", 0.484, 0.0532, 0.2497], ["V", "1a", 0, 0, 0], ["V", "1b", 0, 0, 0.5], ["V", "1e", 0.5, 0.5, 0], ["V", "1h", 0.5, 0.5, 0.5], ["O", "2i", 0.0886, 0.023, 0.7545], ["O", "2i", 0.2009, 0.2878, 0.4537], ["O", "2i", 0.2104, 0.2978, 0.046], ["O", "2i", 0.2936, 0.792, 0.4543], ["O", "2i", 0.2941, 0.793, 0.0449], ["O", "2i", 0.4145, 0.5246, 0.7453]], "relaxed_in": "r²SCAN+U (U = 1 eV on V)", "starting_structure": "a calculated one from the Materials Project"}, "values": {"gap_slope_with_pressure_meV_per_GPa": -7.0, "gap_slope_with_log_volume_eV": 1.29, "least_direct_gap_slope_with_log_volume_eV": 1.26, "log_moment_slope_with_log_volume": 0.3, "hydrostatic_bulk_modulus_GPa": 185}, "ground_state": {"method": "r²SCAN+U", "program": "our DFT code", "energy_above_hull_meV_per_atom": 0, "band_gap_eV": 1.37, "magnetic_order_without_4f_moments": "antiferromagnetic"}, "notes_on_the_results": {"notes": ["With 2% less and more volume (steps of 0.02 in ln V), and the shape and atoms relaxed, in the same magnetic order, the pressure changes by +3.86 and −3.54 GPa, which is a bulk modulus of 185 GPa. Each 1% of volume changes a by 0.26%, b by 0.42% and c by 0.32%, and the angles too.", "The r²SCAN+U gap changes by −26 meV when squeezed and by +26 meV when stretched, so dE/d ln V is 1.29 eV and dE/dP is −7.0 meV per GPa.", "The least direct gap changes by −26 meV when squeezed and by +25 meV when stretched, so its dE/d ln V is 1.26 eV and its dE/dP is −6.8 meV per GPa.", "The integral of the spin density's size, which is 0.40 μB per atom, changes by −0.60% when squeezed and by +0.59% when stretched, so d ln m/d ln V is 0.30.", "The remaining notes are on the crystal's structure and ground state.", "The crystal's structure is within 0.1 Å of space group P2_1/m.", "The crystal's relaxation began in space group Pnma with 20 atoms in the primitive cell, and didn't keep that symmetry.", "Against the structure on which the magnetic orders were first compared, the lowest one's relaxation strains the crystal by up to 2.0% and shifts atoms by up to 0.05 Å."]}, "run_times": {"this_property": ["Our DFT code, r²SCAN+U relaxation in a fixed cell, 9 runs (40 atoms, 90 k-points, spin-polarised): from 2.5 min (1 step) to 8.6 min (6 steps) on 16 vCPUs (AMD EPYC), summing to 50 min.", "Our DFT code, r²SCAN+U single point with band energies, 3 runs (40 atoms, 90 k-points, spin-polarised): from 83 s (bands at 48 k-points) to 2.1 min (bands at 55 k-points) on 16 vCPUs (AMD EPYC), summing to 5.3 min.", "Together these used 15 vCPU-hours."]}}